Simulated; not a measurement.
{"formula": "CaLaNi2Sb2", "space_group": "P6_3/mmc", "property": "orbital make-up of the electronic states", "method": {"name": "r²SCAN, with Löwdin's projections of the states", "program": "our DFT code", "known_error": "In our tests on 61 crystals, our DFT code and VASP agreed within 0.05 eV on a centre and 1 point on a share nine times in ten, but another choice of orbitals often changes a share by 10 to 60% of itself, and typically moves a centre by 0.1 eV, or by 0.3 for an early metal's d and 0.7 for a metal's p."}, "notes": ["Our DFT code projects the states on free atoms' orbitals, made orthogonal by Löwdin's method, and our own script averages over energy, so counts and shares are approximate.", "A shell's centre is the mean energy of the middle 80% of its filled states, over all its element's atoms, and its marks are the means around their 10% and 90% points. Its count includes its share of the bonds, so a formally empty shell has one too.", "Energies are from the Fermi level, and states are counted down to −12 eV, or −17 for La 5d, Sb 5s and Sb 5p. A shell may have gaps between its marks, so its centre is a mean and needn't be a level. Weight in a distant band can pull a mark far out, and the centre too.", "Densities of states are of both spins, and are converged to about 5%, except beside narrow peaks and in dips. Those at the Fermi level are averaged over about 0.1 eV, so beside a steep edge they take in its tail.", "The rest of the states lies in shells that aren't named, such as most elements' outer s, or in no orbital, as between the atoms. Most metals' empty p shells aren't projected on, so their neighbours' counts and shares take in part of that weight.", "The empty d shell of Ca is projected on for the shares, and not for the counts.", "The d shells of Ca and La are wide enough to take in part of the neighbours' states, so their weight in the filled states and at the Fermi level can be too high.", "The f shell of La is empty in the free atom, so its count is mixed in from other states, and its weight in the filled states and at the Fermi level depends much on the projection.", "These states are calculated without spin–orbit coupling, which would split Sb 5p."], "structure": {"cell": {"a": 4.33, "c": 17.217}, "sites": [["Ca", "2a", 0, 0, 0], ["La", "2b", 0, 0, 0.25], ["Ni", "4f", "1/3", "2/3", 0.1278], ["Sb", "4f", "1/3", "2/3", 0.6211]], "relaxed_in": "r²SCAN", "starting_structure": "a calculated one, made by putting other elements into a structure from the Materials Project or the Crystallography Open Database and relaxing it with the learned potential PET-OMat"}, "values": {"filled_shells": {"La 5d": {"electrons_per_atom": 2.1, "centre_eV": -2.32, "lower_mark_eV": null, "upper_mark_eV": -0.4}, "La 4f": {"electrons_per_atom": 0.2, "centre_eV": -1.35, "lower_mark_eV": -3.9, "upper_mark_eV": -0.3}, "Ni 3d": {"electrons_per_atom": 9.0, "centre_eV": -1.29, "lower_mark_eV": -2.7, "upper_mark_eV": -0.5}, "Sb 5s": {"electrons_per_atom": 1.6, "centre_eV": -9.57, "lower_mark_eV": -10.1, "upper_mark_eV": -7.3}, "Sb 5p": {"electrons_per_atom": 4.1, "centre_eV": -2.82, "lower_mark_eV": -4.5, "upper_mark_eV": -0.6}}, "states_at_the_fermi_level_per_eV_per_atom": 0.45, "mean_states_per_eV_per_atom_in_ranges_from_the_fermi_level": {"−1.5 to 0 eV": 1.9, "−0.3 to 0 eV": 0.82, "0 to 0.3 eV": 0.3, "0 to 1.5 eV": 0.42}, "shares_at_the_fermi_level_percent": {"Ni 3d": 48, "Sb 5p": 25, "La 5d": 11, "Ca 3d": 7, "La 4f": 2, "Sb 5s": 1, "the rest": 5}, "states_at_the_fermi_level_per_eV_per_atom_of_its_element": {"Ca 3d": 0.18, "La 5d": 0.3, "La 4f": 0.057, "Ni 3d": 0.65, "Sb 5s": 0.011, "Sb 5p": 0.34}}, "ground_state": {"method": "r²SCAN", "program": "our DFT code", "energy_above_hull_meV_per_atom": 45, "magnetic_order": "none"}, "notes_on_the_results": {"notes": ["Part of La 5d lies far down, among the s bands, which pull its lower mark down to −7.3 eV, so that isn't given as a value.", "Within 1.5 eV of the Fermi level the density of states, per eV and atom and averaged over about 0.1 eV, is highest (4.71) at −1.30 eV. It stays above half of that from −1.43 to −0.98 eV. Within 1.5 eV of the Fermi level it is lowest (0.20) at +1.05 eV."]}, "run_times": {"this_property": ["Our DFT code, r²SCAN single point with density of states, 2 runs (12 atoms, 300 k-points, 1,296-point k-mesh for the density of states): 39 s each on 16 vCPUs (Intel Xeon).", "Of these, the runs added for the analysis of the shells (methods run: r²SCAN) used 10 vCPU-minutes.", "Of these, the runs added for the analysis of the Fermi level (methods run: r²SCAN) used 10 vCPU-minutes.", "A calculation may also rest on runs that weren't added for it."]}}